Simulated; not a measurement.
{"formula": "Co4Ge5", "space_group": "P-4c2", "property": "electric field gradients and quadrupole couplings", "method": {"name": "r²SCAN", "program": "dft", "known_error": "In our tests on 74 crystals, none a known magnet or with a U, 83 quadrupole couplings lay typically 10% from the measured ones, but small ones can be far off, and in four salts with nearly degenerate d orbitals Fe's Mössbauer splittings were mostly 1.6 to 3 times too large."}, "notes": ["The gradients are for atoms at rest. Vzz is the tensor's principal value of largest size. A coupling is the size of eQVzz/h, for the isotope's tabulated quadrupole moment Q (Stone, IAEA, INDC(NDS)-0833, 2021). A site's number counts its element's sites in the structure's order.", "The gradients are those of the magnetic state, whose order, uneven filling of the orbitals or slight distortion can give a site a gradient or an asymmetry that the structure's symmetry forbids. Where it makes a site's atoms differ, the largest is given. An NQR line leaves out the hyperfine field of that order, which would split it.", "The remaining notes are on the crystal's structure and ground state.", "r²SCAN puts the magnetic metals Cr, Fe and Co too low in energy beside many of their compounds, so one that has been made can seem unstable, most of all where that element is among its competing phases."], "caution": "Some of these results are doubtful; see the notes after them.", "values": {"sites": {"Co1": {"Vzz_1e21_V_per_m2": -2.46, "asymmetry": 0.72, "Vzz_axis": "along c", "isotope": "59Co", "quadrupole_coupling_size_MHz": 25.0, "highest_NQR_line_MHz": 5.07}, "Co2": {"Vzz_1e21_V_per_m2": -0.49, "asymmetry": 0.0, "Vzz_axis": "along c", "isotope": "59Co", "quadrupole_coupling_size_MHz": 4.94, "highest_NQR_line_MHz": 1.06}, "Co3": {"Vzz_1e21_V_per_m2": -4.03, "asymmetry": 0.05, "Vzz_axis": "along c", "isotope": "59Co", "quadrupole_coupling_size_MHz": 41.0, "highest_NQR_line_MHz": 8.78}, "Co4": {"Vzz_1e21_V_per_m2": -4.06, "asymmetry": 0.24, "Vzz_axis": "along c", "isotope": "59Co", "quadrupole_coupling_size_MHz": 41.2, "highest_NQR_line_MHz": 8.78}, "Co5": {"Vzz_1e21_V_per_m2": -2.25, "asymmetry": 0.48, "Vzz_axis": "along c", "isotope": "59Co", "quadrupole_coupling_size_MHz": 22.8, "highest_NQR_line_MHz": 4.78}, "Ge1": {"Vzz_1e21_V_per_m2": 12.9, "asymmetry": 0.96, "isotope": "73Ge", "quadrupole_coupling_size_MHz": 60.9, "highest_NQR_line_MHz": 9.36}, "Ge2": {"Vzz_1e21_V_per_m2": -17.7, "asymmetry": 0.94, "isotope": "73Ge", "quadrupole_coupling_size_MHz": 84.0, "highest_NQR_line_MHz": 12.9}, "Ge3": {"Vzz_1e21_V_per_m2": -14.7, "asymmetry": 0.69, "isotope": "73Ge", "quadrupole_coupling_size_MHz": 69.7, "highest_NQR_line_MHz": 11.2}}}, "structure": {"cell": {"a": 5.311, "c": 17.513}, "sites": [["Co", "2a", 0, 0, 0.25], ["Co", "2c", 0, 0, 0], ["Co", "4h", 0.5, 0.5, 0.1373], ["Co", "4i", 0, 0.5, 0.0548], ["Co", "4i", 0, 0.5, 0.3243], ["Ge", "4e", 0.3182, 0.3182, 0.25], ["Ge", "8j", 0.1468, 0.2287, 0.6451], ["Ge", "8j", 0.2025, 0.3398, 0.4447]], "relaxed_in": "r²SCAN", "starting_structure": "a guess, made by putting other elements into another crystal's structure, and relaxing or resizing it with learned potentials"}, "ground_state": {"method": "r²SCAN", "program": "dft", "energy_above_hull_meV_per_atom": 73, "magnetic_order": "ferrimagnetic", "kind_of_order_is_decided_in_this_method": false}, "notes_on_the_results": {"notes": ["By Löwdin's projections, Co1's d orbitals hold 8.01 electrons, and dxy + dx²−y² − (dxz + dyz)/2 − dz² is +0.01, with z along the axis of Vzz; Co3's d orbitals hold 8.03 electrons, and dxy + dx²−y² − (dxz + dyz)/2 − dz² is −0.10, with z along the axis of Vzz; Co4's d orbitals hold 8.02 electrons, and dxy + dx²−y² − (dxz + dyz)/2 − dz² is −0.06, with z along the axis of Vzz. These counts move charge from anions to cations, so they compare only between sites with like neighbours, and to about 0.03 electron. A positive imbalance makes Vzz more positive, but uneven p orbitals, which aren't counted, often outweigh it.", "At Ge1, Ge2 and Ge3, a coarser mesh of k-points may change the gradient by up to a quarter, or by 0.04 × 10²¹ V/m² where it is small.", "Where the asymmetry is near 1, Vzz's sign and axis say little.", "The remaining notes are on the crystal's structure and ground state.", "DFT often gives a metal weak moments that the real one lacks, so this one's may not be real."]}, "run_times": {"this_property": ["r²SCAN single point with electric field gradients, 2 runs (36 atoms, spin-polarised): 9.4 min (128 k-points) and 19 min (196 k-points) on 16 vCPUs (Intel Xeon).", "r²SCAN single point (36 atoms, 196 k-points, spin-polarised): 13 min on 16 vCPUs (Intel Xeon).", "Together these used 11 vCPU-hours."]}}